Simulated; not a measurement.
{"formula": "CoRh4Ge2", "space_group": "R-3m", "property": "plasma frequency and Fermi velocity", "method": {"name": "r²SCAN", "program": "The DFT code and BoltzTraP2 26.3.1", "known_error": "In our tests on 28 metals, its plasma frequencies missed the measured ones by 13% in the median and were mostly too high, most of all in the magnets Fe and FeSn, at 1.7 and 2.6 times the measured."}, "notes": ["BoltzTraP2 interpolated the bands from 765 irreducible k-points. The sums over the Fermi surface are at 300 K, without spin–orbit coupling. The plasma frequency is Drude's, unscreened. All electrons are taken to have one mean free path λ, which isn't calculated. Correlations that make electrons heavier are left out.", "These are the figures of the magnetic order that is given, and can change much with that order.", "The remaining notes are on the crystal's structure and ground state.", "r²SCAN puts the magnetic metals Cr, Fe and Co too low in energy beside many of their compounds, so one that has been made can seem unstable, most of all where that element is among its competing phases.", "r²SCAN can give a metal moments that are too large, or that the real one lacks, and can choose the wrong order."], "values": {"plasma_frequency_eV": 3.97, "rms_fermi_velocity_1e5_m_per_s": 5.26, "resistivity_times_mean_free_path_1e-16_ohm_m2": 17.4, "lowest_plasma_frequency_eV": 2.29, "highest_plasma_frequency_eV": 4.58, "resistivity_times_mean_free_path_along_best_axis_1e-16_ohm_m2": 13.4, "resistivity_times_mean_free_path_along_worst_axis_1e-16_ohm_m2": 42.2}, "structure": {"cell": {"a": 4.12, "c": 20.292}, "sites": [["Co", "3a", 0, 0, 0], ["Rh", "6c", 0, 0, 0.1253], ["Rh", "6c", 0, 0, 0.3751], ["Ge", "6c", 0, 0, 0.2473]], "relaxed_in": "r²SCAN", "starting_structure": "a calculated one from the Alexandria database"}, "ground_state": {"method": "r²SCAN", "program": "dft", "energy_above_hull_meV_per_atom": 39, "magnetic_order": "antiferromagnetic"}, "notes_on_the_results": {"notes": ["The plasma frequency is 4.58 eV in the ab plane and 2.29 along c, with a root mean square of 3.97. On their own k-mesh, these sums have 0.31 states per eV and atom at the Fermi level.", "The resistivity times λ is 13.4 × 10⁻¹⁶ Ω m² in the ab plane and 42.2 along c, with a harmonic mean of 17.4."]}, "run_times": {"this_property": ["r²SCAN single point with band energies, 8 runs (14 atoms, 432 k-points, spin-polarised): from 19 s (bands at 111 k-points) to 83 s (bands at 320 k-points) on 16 vCPUs, summing to 6.0 min.", "BoltzTraP2, band interpolation and Boltzmann transport, 4 runs (14 atoms, 20 bands): from 5 s (49 irreducible k-points) to 8 s (765 irreducible k-points) on 4 vCPUs (AMD EPYC), summing to 23 s.", "Together these used 98 vCPU-minutes."]}}